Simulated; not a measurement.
{"formula": "BaMg5As4", "space_group": "P-3m1", "property": "point defect", "of": {"defect": "O on As's site", "site": ["As", "2d", "1/3", "2/3", 0.3931]}, "method": {"name": "HSE06 supercell at one k-point, with the atoms held where r²SCAN left them after a search in PBEsol, and corrected for its size", "program": "VASP 6.6.1, with our DFT code for the band gap and the permittivities, and pydefect 0.10.1 for the correction"}, "notes": ["Charges from +1 to −1 were calculated, in a supercell of 70 atoms whose images lie 11.6 Å apart. There, at one mean-value k-point, away from Γ, VASP relaxed twelve defect structures with PBEsol, and then, with r²SCAN, the best at each charge that the defect held. A relaxation stops, often at its first step in the second functional, once it is predicted to gain under 4 meV more in the first or 8 meV in the second, and that gain is counted. One that runs out of steps may have up to 50 meV left. The size correction (after Kumagai and Oba) uses a static permittivity of 19.5 to 19.7 by axis. Of two sites it is on the one that is lowest at a charge of +1, by 0.51 eV in PBEsol. Its other charges were started only there, and on another site its levels may differ.", "Only the nearest neighbours are listed, so longer bonds may be left out.", "A shallow level's depth isn't the hybrid's own, since the model takes its mass and permittivity from the study in r²SCAN.", "The remaining notes are on the crystal's structure and ground state.", "The gap in r²SCAN is typically 20 to 30% too narrow, by our tests."], "caution": "Some of these results are doubtful; see the notes after them.", "values": {"host_band_gap_eV": 1.38, "stable_charges": [1, 0], "transition_levels": [{"charges": "+1/0", "above_valence_band_eV": 1.37, "below_conduction_band_eV": 0.02, "kind": "shallow donor"}]}, "structure": {"cell": {"a": 4.373, "c": 14.499}, "sites": [["Ba", "1a", 0, 0, 0], ["Mg", "1b", 0, 0, 0.5], ["Mg", "2d", "1/3", "2/3", 0.2051], ["Mg", "2d", "1/3", "2/3", 0.6627], ["As", "2d", "1/3", "2/3", 0.3931], ["As", "2d", "1/3", "2/3", 0.8507]], "relaxed_in": "r²SCAN", "starting_structure": "a calculated one, made by putting other elements into a structure from the Materials Project or the Crystallography Open Database and relaxing it with the learned potential PET-OMat"}, "ground_state": {"method": "r²SCAN", "program": "our DFT code", "energy_above_hull_meV_per_atom": 27, "magnetic_order": "none"}, "notes_on_the_results": {"notes": ["VASP then ran HSE06 on three of the defect's structures and on the perfect cell, with the atoms held. Those are the states that were stable in r²SCAN or might become so, and the hybrid hasn't tested any other charge. The valence-band top is the perfect cell's highest level, moved by r²SCAN's step from its k-point to the true top, and the gap of 1.4 eV is HSE06's by our DFT code.", "As the Fermi level rises through the gap, the defect's charge goes from +1 to 0. (+1/0) is shallow: no deeper state of its electron was found, and a hydrogen-like model with a calculated band mass of 0.44 free-electron masses binds it by roughly 0.016 eV. No negative state was found to be stable in the gap (though the crossing (+1/−1) lies only 0.13 eV inside the conduction band).", "Counting from the valence-band top, the study from r²SCAN's energies, in the same gap, has (+1/0) shallow, about 0.016 eV from the conduction-band bottom by a hydrogen-like model.", "At a charge of +1, it has 4 Mg at 2.02 to 2.08 Å, where As had 7 Mg at 2.65 to 2.96 Å (of which 3 Mg are now 3.86 Å away), and lies 0.9 Å off the site.", "In HSE06 some of the charge is in a band at a charge of 0, so that state is left out.", "At a charge of −1 the extra electrons spread widely from each of the search's usual starting structures that settled in PBEsol, whose conduction band lies too low. So four distorted starting structures were relaxed again at a k-point where that band lies 0.54 eV higher. The lowest structure that kept those electrons localised was relaxed in r²SCAN at the usual k-point, and kept them there too.", "These further numbers aren't settled. A state at a charge of 0 isn't counted, since some of the charge is in a band. If it is counted, then by HSE06's own states, at +1, 0 and −1, (+1/0) lies 0.00 eV inside the conduction band. The energy of so spread an electron depends on the cell. At its one k-point, the perfect crystal's lowest empty level lies 0.17 eV above the conduction-band bottom, and the electron gains up to 0.08 eV by exchange with itself."], "on_the_method": {"known_error": "Twenty donors' levels were 0.13 eV from measured ones on average, but the eight deeper than 0.1 eV were 0.3 off and the worst 1.2."}}, "run_times": {"this_property": ["Our DFT code, r²SCAN single point (10 atoms, 54 k-points): 6 s on 4 vCPUs (AMD EPYC).", "Our DFT code, HSE06 single point with band energies (10 atoms, 72 k-points, bands at 1 k-point): 47 s on 16 vCPUs (AMD EPYC).", "Our DFT code, r²SCAN single point with band energies (10 atoms, 98 k-points, bands at 4 k-points): 7 s on 4 vCPUs (AMD EPYC).", "Our DFT code, r²SCAN DFPT Γ-point phonons, permittivity and Born charges with their ground state (10 atoms, 72 k-points, 300-point k-mesh for the density and further k-points of its own for the field's response): 47 s on 16 vCPUs (AMD EPYC).", "pydefect, finite-size charge corrections, 14 runs: 2 to 3 s each on 4 vCPUs, summing to 31 s.", "Its runs, timed or not, include those on the perfect crystal, and the semilocal search for the defect's structures."]}}